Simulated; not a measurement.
{"formula": "Cr2O3", "space_group": "R-3c", "property": "core-level shift in X-ray photoemission", "of": {"line": "Cr 2p", "reference": "chromium, in space group 229"}, "method": {"name": "r²SCAN without a U or spin–orbit coupling, with a core electron taken out of one atom in a supercell of 80 atoms, and the valence electrons relaxed (ΔSCF). Our own script subtracts the reference crystal's result", "program": "VASP 6.6.1, with our DFT code and pydefect 0.10.1 for a charged supercell's images", "known_error": "Our only tests on magnets were ten lines of Fe, Co, Ni, NiO, Co₃Sn₂S₂, CuBi₂O₄ and VN (to which r²SCAN gives moments), of which divalent Cu's lay 1.5 eV below the measured one, and the others from 0.7 below to 0.4 above, while in ionic oxides without moments most lines were about 1 eV too high."}, "notes": ["The hole leaves the supercell charged. The screening part includes a correction of +0.34 eV for its periodic images, with the electrons' permittivity of 6.6 to 6.9 that our DFT code gives in PBEsol+U.", "Counted from the valence band's top, as the known error's measurements of such crystals are too, a shift tells as much of that top as of the atom's charge. Counted from the Fermi level, as most spectra are, the line would lie higher by up to that top's real distance from the conduction band. The top is r²SCAN's, whose error differs between kinds of state, so a small shift between two crystals with unlike tops may be the functional's.", "A positive shift is a higher binding energy than the reference's. The initial-state part is from the level's depth in the ground state, and the screening part is positive where the hole is screened less well than in the reference. Satellites, vibrations and surfaces are left out.", "The level's depth is from the crystal's own cell, and the screening part from two runs of the supercell with the same settings, with the hole and without. There the hole's atom is a species of its own, and the others may have softer PAW files.", "The reference was calculated at its measured structure.", "The remaining notes are on the crystal's structure and ground state.", "In our tests on oxides, the gap in r²SCAN with a U missed measured ones by 0.5 eV on average, and was about as often too wide as too narrow.", "r²SCAN+U can choose the wrong magnetic order, or give one to a crystal that really has none."], "values": {"binding_energy_from_the_valence_band_top_eV": 574.66, "binding_energy_shift_eV": 0.4, "initial_state_part_eV": -1.32, "screening_part_eV": 1.72, "counted_from": "the valence band's top", "reference_counted_from": "the Fermi level"}, "structure": {"cell": {"a": 4.967, "c": 13.635}, "sites": [["Cr", "12c", 0, 0, 0.1525], ["O", "18e", 0.3057, 0, 0.25]], "relaxed_in": "r²SCAN+U (U = 1 eV on Cr)", "starting_structure": "a measured one from the Crystallography Open Database"}, "ground_state": {"method": "r²SCAN+U", "program": "our DFT code", "energy_above_hull_meV_per_atom": 0, "magnetic_order": "antiferromagnetic"}, "notes_on_the_results": {"notes": ["The spins were started in the crystal's antiferromagnetic order, but without its U. The reference, chromium, is calculated with no moments allowed, so any shift includes what the moments themselves do. The calculated moment on Cr, if it is real, would split the line into a multiplet. That is left out, since the level is averaged over both spins, so a spectrum's tallest peak may lie elsewhere. The hole changes its atom's valence moment from 2.4 to 3.0 μB. A real line then has satellites, and this is the energy of its best screened part."]}, "run_times": {"this_property": ["Our DFT code, PBEsol+U DFPT permittivity and Born charges with their ground state (10 atoms, 6×6×6 k-mesh, further k-points of its own for the field's response, spin-polarised): 15 s on 16 vCPUs (AMD EPYC).", "pydefect, image-charge correction: 2 s on 4 vCPUs (AMD EPYC).", "Its runs, timed or not, include those on its reference."]}}